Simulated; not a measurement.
{"formula": "AuIn5Se8", "space_group": "C2", "property": "refractive index and optical absorption", "method": {"name": "r²SCAN+rVV10 by independent particles, moved to HSE06's gap, without excitons, local fields, phonons or spin–orbit coupling", "program": "dft", "known_error": "In our tests on 54 crystals with direct gaps over 1.2 eV, it missed the refractive index measured below the gap by 3% on average, while Abbe numbers were about a quarter too high, and absorption near the edge was often only half the measured."}, "caution": "Some of these results are doubtful; see the notes after them.", "structure": {"cell": {"a": 8.226, "b": 11.602, "c": 8.246, "beta": 90.37}, "sites": [["Au", "2a", 0, 0, 0], ["In", "2a", 0, 0.479, 0], ["In", "2b", 0, 0.489, 0.5], ["In", "2b", 0, 1.0041, 0.5], ["In", "4c", 0.2374, 0.2408, 0.2398], ["Se", "4c", 0.0162, 0.6253, 0.2478], ["Se", "4c", 0.0344, 0.1327, 0.7508], ["Se", "4c", 0.2428, 0.8553, 0.0261], ["Se", "4c", 0.2442, 0.8569, 0.481]], "relaxed_in": "r²SCAN+rVV10", "starting_structure": "a guess, made by putting other elements into another crystal's structure, and relaxing or resizing it with learned potentials"}, "values": {"refractive_index_at_long_wavelengths": 2.84, "electronic_permittivity": 8.06, "refractive_index_at_589_nm": 3.15, "refractive_index_at_589_nm_by_polarisation": {"at 45° from a": 3.11, "at 44° from c": 3.15, "along b": 3.19}, "birefringence_at_long_wavelengths": 0.083, "birefringence_at_589_nm": 0.083, "abbe_number": null, "onset_of_direct_absorption_at_1_per_μm_eV": 0.86, "onset_above_band_gap_eV": 0.14, "onset_of_direct_absorption_at_10_per_μm_eV": 2.32, "direct_absorption_at_589_nm_per_μm": 5.9, "efficiency_of_an_ideal_solar_cell_0.5_μm_thick_by_direct_absorption_percent": 21.3}, "ground_state": {"method": "r²SCAN+rVV10", "program": "dft", "energy_above_hull_meV_per_atom": 25, "magnetic_order": "none"}, "notes_on_the_results": {"notes": ["Every transition is moved up by 0.47 eV, which makes the least direct gap 0.73 eV, as in HSE06. That is also its band gap.", "The transition across r²SCAN+rVV10's least direct gap, at Γ, is weak: its Kane energy 2|p|²/m is 0.90 eV, as a mean over polarisations. The first transition at that point whose mean Kane energy is 1 eV or more lies 0.16 eV higher.", "Some polarisation reaches 1 per μm at 0.74 eV, and at 1.13 eV all of them do, a spread of 0.40 eV. The first polarisation lies at 37° from c and the last along b, 90° apart.", "Up to 8 eV, the mean ε₂, smoothed by 0.1 eV, has a peak of 9.4 at 6.1 eV.", "Light of 589 nm lies above the direct gap, so the index there is the real part of a complex one, which we haven't tested and which can change fast with the wavelength. The mean index rises by 0.0617 from 656 to 486 nm, for an Abbe number of 34.9, which doesn't count, since the crystal absorbs at or near those wavelengths.", "Sunlight (AM1.5G) offers 59.2 mA/cm² above the band gap of 0.73 eV, of which a film 500 nm thick on a mirror, with no reflection at its front, absorbs 52.1. With only the radiative loss of a perfect absorber with that gap, a film's efficiency would be 21.3%. That is as uncertain as the absorption near the edge.", "The shift exceeds the gap that it corrects, so the strength of the absorption near the edge is uncertain. If p, d or f levels of Au form a band edge, spin–orbit coupling mixes them, which can brighten a weak or forbidden transition, though not one that parity forbids, and can shrink the spread between polarisations.", "The onsets share the error of HSE06's gap. In our tests on 27 semiconductors to which it gave under 1 eV, HSE06 missed the measured gap by 0.2 eV on average.", "The remaining notes are on the crystal's structure and ground state.", "In r²SCAN+rVV10, a gap as narrow as this crystal's is often half the real one, or less."]}, "run_times": {"this_property": ["HSE06 single point with band energies, 2 runs (14 atoms, 45 k-points, bands at 5 k-points): 58 to 68 s each on 16 vCPUs (AMD EPYC).", "r²SCAN+rVV10 single point with independent-particle optics (14 atoms, 100 k-points, 176 bands, k·p interpolation between the k-points): 54 s on 16 vCPUs (AMD EPYC).", "r²SCAN+rVV10 single point with independent-particle optics (14 atoms, 100 k-points, 1 k-point for the optics, 19 empty bands): 34 s on 16 vCPUs (AMD EPYC).", "Together these used 57 vCPU-minutes."]}}